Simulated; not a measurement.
{"material": "amorphous Cu₄₆Zr₄₆Al₈", "nominal_atomic_percent": {"Al": 8.0, "Cu": 46.0, "Zr": 46.0}, "how_its_cells_were_made": "The learned potential PET-MAD-S 1.6 cooled 6 melts of about 100 atoms (starting temperature 2000 to 2400 K) at 23 to 26 K/ps, with its pressure corrected to DFT's, to 45% of their starting temperature, and then to 300 K in a few ps. VASP, in r²SCAN at one k-point, without spin, then relaxed each glass's atoms and volume at 0 K. So fast a quench leaves more disorder than a real glass has, and the composition may really crystallise or unmix.", "cell": "Number 3 of 6. One cell's values scatter about the glass's.", "atoms_in_the_cell": {"Al": 8, "Cu": 46, "Zr": 46}, "structure": {"method": "A learned potential's quench, relaxed in r²SCAN by VASP.", "cubic_cell_side_angstrom": 11.998, "positions_angstrom": {"Al": [[2.3, 11.03, 0.55], [2.26, 1.51, 11.47], [1.09, 7.69, 4.58], [0.98, 1.01, 1.99], [7.18, 5.3, 11.7], [3.9, 6.25, 2.74], [4.96, 9.59, 5.64], [6.72, 9.64, 11.96]], "Cu": [[0.88, 9.79, 3.54], [4.93, 4.71, 0.99], [4.78, 1.51, 3.74], [11.25, 3.49, 8.23], [8.48, 3.21, 7.87], [7.17, 7.43, 0.97], [11.53, 5.76, 9.42], [4.51, 3.94, 3.48], [8.74, 1.5, 5.91], [2.06, 9.03, 8.65], [4.29, 2.79, 11.57], [8.94, 8.99, 1.29], [7.42, 11.79, 10.23], [10.48, 0.97, 1.34], [0.96, 5.09, 7.42], [0.92, 9.48, 11.15], [0.9, 11.8, 4.87], [2.5, 7.13, 6.64], [9.52, 5.23, 3.36], [9.88, 7.1, 5.43], [7.84, 5.8, 5.32], [0.28, 3.49, 5.7], [5.98, 3.51, 7.66], [8.63, 1.35, 11.72], [9.26, 6.28, 1.04], [3.55, 1.15, 1.61], [4.8, 7.29, 0.75], [11.69, 5.66, 4.69], [8.28, 7.49, 3.45], [1.88, 0.36, 7.24], [8.87, 9.9, 3.69], [0.65, 1.51, 9.19], [6.25, 7.42, 10.65], [11.99, 11.93, 11.2], [3.44, 8.14, 4.31], [11.09, 8.11, 0.21], [1.26, 5.95, 2.61], [5.6, 11.72, 2.21], [9.68, 5.83, 7.74], [11.45, 8.23, 9.75], [8.74, 2.52, 3.46], [4.21, 3.21, 5.89], [9.55, 8.45, 7.98], [2.66, 6.06, 0.32], [1.99, 2.79, 7.22], [4.43, 9.88, 1.21]], "Zr": [[6.68, 3.08, 5.02], [10.43, 0.53, 3.91], [10.87, 7.52, 2.83], [9.68, 10.27, 10.85], [3.97, 1.98, 8.9], [6.2, 2.34, 1.64], [7.6, 8.51, 5.98], [9.07, 3.56, 1.09], [11.65, 3.45, 2.95], [3.72, 4.93, 7.76], [4.24, 0.48, 6.09], [3.24, 11.05, 3.41], [11.4, 10.45, 1.54], [11.67, 10.56, 8.34], [1.61, 3.93, 9.97], [9.06, 7.33, 10.48], [4.51, 5.42, 10.46], [11.92, 7.48, 7.19], [11.62, 2.62, 11.73], [1.89, 6.86, 9.82], [5.99, 8.87, 3.06], [8.99, 11.1, 7.27], [2.13, 9.85, 6.22], [10.9, 9.78, 5.39], [7.18, 9.38, 9.15], [2.2, 2.03, 4.4], [9.83, 1.18, 9.38], [6.77, 2.78, 10.42], [4.95, 0.08, 11.37], [8.17, 11.61, 1.66], [6.81, 5.39, 2.79], [1.99, 8.3, 1.58], [5.23, 6.28, 5.45], [2.36, 3.67, 1.47], [6.97, 11.66, 4.65], [4.85, 10.81, 8.32], [11.85, 5.49, 0.3], [6.87, 1.01, 7.83], [4.63, 7.77, 8.16], [2.34, 5.05, 4.89], [7.08, 5.82, 8.31], [11.39, 1.16, 6.71], [9.45, 4.33, 10.11], [2.25, 11.42, 9.65], [9.77, 4.02, 5.71], [3.93, 9.0, 10.85]]}}, "density": {"method": "The volume that VASP's r²SCAN gave after the learned potential's quench.", "known_error": "Against 31 measured amorphous metals it was 3% high on average, and its root-mean-square error in a change was 9%.", "g_per_cm3": 7.05}, "resistivity": {"method": "Calculated by the Kubo–Greenwood formula, in r²SCAN without spin, by our plane-wave PAW DFT code, at 500 eV on a shifted 3×3×3 mesh. The formula's delta function is broadened to a half-width of 0.1 eV at 1/e of its height. The conductivity is averaged over the axes. The structure is VASP's relaxed one, with no thermal motion, so the temperature enters only by the Fermi function. Spin–orbit coupling, localisation beyond the cell, and a real sample's impurities, voids and surfaces are left out.", "known_error": "It narrowly missed our bar on 93 measured amorphous metals with under 40% of Mn, Fe and Co. It was about 10% low on average, and the root-mean-square error of the logarithm was 26% (32% among films), against 53% for one constant. By a split made afterwards, the 71 that are based on transition metals give 21% against 28%, with 83% of clearly different pairs in the right order, where our bar is 85%. All ten that measure over 300 µΩ cm came out at 0.4 to 0.7 of that. Only one of the 93 held nitrogen, and none was a boride or phosphide of an early transition metal.", "at_300_k_microohm_cm": 171.0, "at_other_broadenings_microohm_cm": {"0.05 eV": 178.0, "0.2 eV": 168.0, "0.4 eV": 166.0}, "notes_on_the_results": {"cautions": ["Among the checked alloys that were calculated at 100 to 200 µΩ cm, one constant did as well as this method (22%), so a small difference from another such alloy may not be real."]}}, "density_of_states": {"method": "Our sums over the same levels, in r²SCAN without spin, by our plane-wave PAW DFT code, each broadened by exp(−x²/s²) with s = 0.15 eV, and counting both spins.", "known_error": "It wasn't checked against measurements. A measured Sommerfeld coefficient is larger than the bare one, by the electrons' coupling to vibrations and spins.", "at_the_fermi_level_per_ev_and_atom": 0.77}, "run_times": ["r²SCAN ground state and Kubo–Greenwood sums in our DFT code (100 atoms): 316 s on 16 vCPUs (AMD EPYC)."]}